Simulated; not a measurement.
{"formula": "MgMn6(PO4)6", "space_group": "P1", "property": "electric field gradients and quadrupole couplings", "method": {"name": "r²SCAN+U (U = 1.7 eV on Mn)", "program": "dft", "known_error": "In our tests on 74 crystals, none a known magnet or with a U, 83 quadrupole couplings lay typically 10% from the measured ones, but small ones can be far off, and in four salts with nearly degenerate d orbitals Fe's Mössbauer splittings were mostly 1.6 to 3 times too large."}, "notes": ["The gradients are for atoms at rest. Vzz is the tensor's principal value of largest size. A coupling is the size of eQVzz/h, for the isotope's tabulated quadrupole moment Q (Stone, IAEA, INDC(NDS)-0833, 2021). A site's number counts its element's sites in the structure's order.", "The gradients are those of the magnetic state, whose order, uneven filling of the orbitals or slight distortion can give a site a gradient or an asymmetry that the structure's symmetry forbids. Where it makes a site's atoms differ, the largest is given. An NQR line leaves out the hyperfine field of that order, which would split it.", "The remaining notes are on the crystal's structure and ground state.", "In our tests on oxides, the gap in r²SCAN with a U missed measured ones by 0.5 eV on average, and was about as often too wide as too narrow.", "r²SCAN+U can choose the wrong magnetic order, or give one to a crystal that really has none."], "caution": "Some of these results are doubtful; see the notes after them.", "values": {"sites": {"Mg": {"Vzz_1e21_V_per_m2": 1.62, "asymmetry": 0.51, "isotope": "25Mg", "quadrupole_coupling_size_MHz": 7.81, "highest_NQR_line_MHz": 2.24}, "Mn1": {"Vzz_1e21_V_per_m2": 2.27, "asymmetry": 0.74, "Vzz_axis": "towards a neighbouring O", "isotope": "55Mn", "quadrupole_coupling_size_MHz": 18.1, "highest_NQR_line_MHz": 5.01}, "Mn2": {"Vzz_1e21_V_per_m2": -8.21, "asymmetry": 0.92, "Vzz_axis": "at 14° to its shortest bond (to O)", "isotope": "55Mn", "quadrupole_coupling_size_MHz": 65.5, "highest_NQR_line_MHz": 17.6}, "Mn3": {"Vzz_1e21_V_per_m2": 4.06, "asymmetry": 0.75, "Vzz_axis": "at 80° to its shortest bond (to O)", "isotope": "55Mn", "quadrupole_coupling_size_MHz": 32.4, "highest_NQR_line_MHz": 8.93}, "Mn4": {"Vzz_1e21_V_per_m2": 1.43, "asymmetry": 0.98, "isotope": "55Mn", "quadrupole_coupling_size_MHz": 11.4, "highest_NQR_line_MHz": 3.04}, "Mn5": {"Vzz_1e21_V_per_m2": -3.91, "asymmetry": 0.55, "Vzz_axis": "at 13° to its shortest bond (to O)", "isotope": "55Mn", "quadrupole_coupling_size_MHz": 31.2, "highest_NQR_line_MHz": 8.88}, "Mn6": {"Vzz_1e21_V_per_m2": 3.92, "asymmetry": 0.61, "Vzz_axis": "at 68° to its shortest bond (to O)", "isotope": "55Mn", "quadrupole_coupling_size_MHz": 31.3, "highest_NQR_line_MHz": 8.83}, "P1": {"Vzz_1e21_V_per_m2": -3.26, "asymmetry": 0.99}, "P2": {"Vzz_1e21_V_per_m2": 2.5, "asymmetry": 0.1}, "P3": {"Vzz_1e21_V_per_m2": -3.53, "asymmetry": 0.79}, "P4": {"Vzz_1e21_V_per_m2": 1.22, "asymmetry": 0.63}, "P5": {"Vzz_1e21_V_per_m2": 2.45, "asymmetry": 0.7}, "P6": {"Vzz_1e21_V_per_m2": -3.32, "asymmetry": 1.0}, "O1": {"Vzz_1e21_V_per_m2": 9.05, "asymmetry": 0.24, "isotope": "17O", "quadrupole_coupling_size_MHz": 5.6, "highest_NQR_line_MHz": 1.66}, "O2": {"Vzz_1e21_V_per_m2": 9.35, "asymmetry": 0.32, "isotope": "17O", "quadrupole_coupling_size_MHz": 5.79, "highest_NQR_line_MHz": 1.7}, "O3": {"Vzz_1e21_V_per_m2": 7.94, "asymmetry": 0.19, "isotope": "17O", "quadrupole_coupling_size_MHz": 4.92, "highest_NQR_line_MHz": 1.46}, "O4": {"Vzz_1e21_V_per_m2": -9.53, "asymmetry": 0.33, "isotope": "17O", "quadrupole_coupling_size_MHz": 5.9, "highest_NQR_line_MHz": 1.73}, "O5": {"Vzz_1e21_V_per_m2": -8.63, "asymmetry": 0.45, "isotope": "17O", "quadrupole_coupling_size_MHz": 5.34, "highest_NQR_line_MHz": 1.54}, "O6": {"Vzz_1e21_V_per_m2": -7.37, "asymmetry": 0.77, "isotope": "17O", "quadrupole_coupling_size_MHz": 4.56, "highest_NQR_line_MHz": 1.25}, "O7": {"Vzz_1e21_V_per_m2": 8.47, "asymmetry": 0.43, "isotope": "17O", "quadrupole_coupling_size_MHz": 5.24, "highest_NQR_line_MHz": 1.52}, "O8": {"Vzz_1e21_V_per_m2": -8.75, "asymmetry": 0.42, "isotope": "17O", "quadrupole_coupling_size_MHz": 5.42, "highest_NQR_line_MHz": 1.57}, "O9": {"Vzz_1e21_V_per_m2": 10.8, "asymmetry": 0.25, "isotope": "17O", "quadrupole_coupling_size_MHz": 6.71, "highest_NQR_line_MHz": 1.99}, "O10": {"Vzz_1e21_V_per_m2": 9.55, "asymmetry": 0.59, "isotope": "17O", "quadrupole_coupling_size_MHz": 5.91, "highest_NQR_line_MHz": 1.67}, "O11": {"Vzz_1e21_V_per_m2": -10.2, "asymmetry": 0.56, "isotope": "17O", "quadrupole_coupling_size_MHz": 6.28, "highest_NQR_line_MHz": 1.79}, "O12": {"Vzz_1e21_V_per_m2": 10.5, "asymmetry": 0.25, "isotope": "17O", "quadrupole_coupling_size_MHz": 6.51, "highest_NQR_line_MHz": 1.93}, "O13": {"Vzz_1e21_V_per_m2": 10.1, "asymmetry": 0.43, "isotope": "17O", "quadrupole_coupling_size_MHz": 6.23, "highest_NQR_line_MHz": 1.81}, "O14": {"Vzz_1e21_V_per_m2": 9.58, "asymmetry": 0.78, "isotope": "17O", "quadrupole_coupling_size_MHz": 5.93, "highest_NQR_line_MHz": 1.63}, "O15": {"Vzz_1e21_V_per_m2": 9.61, "asymmetry": 0.46, "isotope": "17O", "quadrupole_coupling_size_MHz": 5.95, "highest_NQR_line_MHz": 1.72}, "O16": {"Vzz_1e21_V_per_m2": -9.42, "asymmetry": 0.78, "isotope": "17O", "quadrupole_coupling_size_MHz": 5.83, "highest_NQR_line_MHz": 1.6}, "O17": {"Vzz_1e21_V_per_m2": 9.13, "asymmetry": 0.31, "isotope": "17O", "quadrupole_coupling_size_MHz": 5.65, "highest_NQR_line_MHz": 1.66}, "O18": {"Vzz_1e21_V_per_m2": 9.65, "asymmetry": 0.59, "isotope": "17O", "quadrupole_coupling_size_MHz": 5.97, "highest_NQR_line_MHz": 1.69}, "O19": {"Vzz_1e21_V_per_m2": 10.2, "asymmetry": 0.44, "isotope": "17O", "quadrupole_coupling_size_MHz": 6.32, "highest_NQR_line_MHz": 1.83}, "O20": {"Vzz_1e21_V_per_m2": 6.76, "asymmetry": 0.55, "isotope": "17O", "quadrupole_coupling_size_MHz": 4.19, "highest_NQR_line_MHz": 1.19}, "O21": {"Vzz_1e21_V_per_m2": 8.31, "asymmetry": 0.97, "isotope": "17O", "quadrupole_coupling_size_MHz": 5.14, "highest_NQR_line_MHz": 1.37}, "O22": {"Vzz_1e21_V_per_m2": 9.13, "asymmetry": 0.89, "isotope": "17O", "quadrupole_coupling_size_MHz": 5.65, "highest_NQR_line_MHz": 1.52}, "O23": {"Vzz_1e21_V_per_m2": 9.84, "asymmetry": 0.18, "isotope": "17O", "quadrupole_coupling_size_MHz": 6.09, "highest_NQR_line_MHz": 1.82}, "O24": {"Vzz_1e21_V_per_m2": 8.97, "asymmetry": 0.51, "isotope": "17O", "quadrupole_coupling_size_MHz": 5.55, "highest_NQR_line_MHz": 1.59}}}, "structure": {"cell": {"a": 8.017, "b": 8.258, "c": 8.918, "alpha": 104.33, "beta": 112.2, "gamma": 104.51}, "sites": [["Mg", "1a", 0.0416, 0.0024, 0.0441], ["Mn", "1a", 0.0624, 0.6129, 0.8865], ["Mn", "1a", 0.0986, 0.159, 0.7092], ["Mn", "1a", 0.4439, 0.3363, 0.3602], ["Mn", "1a", 0.4563, 0.9448, 0.6091], ["Mn", "1a", 0.5892, 0.8119, 0.0467], ["Mn", "1a", 0.8883, 0.5212, 0.2192], ["P", "1a", 0.1232, 0.7522, 0.5725], ["P", "1a", 0.3963, 0.987, 0.244], ["P", "1a", 0.4609, 0.481, 0.0591], ["P", "1a", 0.6583, 0.7121, 0.7074], ["P", "1a", 0.8632, 0.2618, 0.8638], ["P", "1a", 0.966, 0.1805, 0.3036], ["O", "1a", 0.1439, 0.686, 0.717], ["O", "1a", 0.1501, 0.2324, 0.2805], ["O", "1a", 0.1907, 0.8382, 0.1371], ["O", "1a", 0.2253, 0.9636, 0.6481], ["O", "1a", 0.2428, 0.7058, 0.475], ["O", "1a", 0.3772, 0.1329, 0.1609], ["O", "1a", 0.3654, 0.2973, 0.9176], ["O", "1a", 0.4464, 0.0909, 0.4342], ["O", "1a", 0.4694, 0.4889, 0.2356], ["O", "1a", 0.5618, -0.0685, 0.2403], ["O", "1a", 0.3626, 0.6102, -0.0046], ["O", "1a", 0.5706, 0.5116, 0.5874], ["O", "1a", 0.5469, 0.7464, 0.8129], ["O", "1a", 0.6388, 0.836, 0.6022], ["O", "1a", 0.647, 0.1612, 0.8016], ["O", "1a", 0.6728, 0.5841, 0.0901], ["O", "1a", 0.8726, 0.7622, 0.8365], ["O", "1a", 0.8353, -0.0012, 0.1324], ["O", "1a", 0.8716, 0.3201, 0.2874], ["O", "1a", 0.9139, 0.3359, 0.7382], ["O", "1a", 0.9111, 0.6789, 0.4271], ["O", "1a", 0.9387, 0.4373, 0.0294], ["O", "1a", 0.9942, 0.1431, 0.4644], ["O", "1a", 0.9821, 0.1432, 0.8991]], "relaxed_in": "r²SCAN+U (U = 1.7 eV on Mn)", "starting_structure": "a calculated one from the Materials Project"}, "ground_state": {"method": "r²SCAN+U", "program": "dft", "energy_above_hull_meV_per_atom": 94, "magnetic_order": "antiferromagnetic"}, "notes_on_the_results": {"notes": ["By Löwdin's projections, Mn2's d orbitals hold 5.18 electrons, and dxy + dx²−y² − (dxz + dyz)/2 − dz² is −0.04, with z along the axis of Vzz; Mn3's d orbitals hold 4.97 electrons, and dxy + dx²−y² − (dxz + dyz)/2 − dz² is +0.05, with z along the axis of Vzz; Mn6's d orbitals hold 4.99 electrons, and dxy + dx²−y² − (dxz + dyz)/2 − dz² is −0.29, with z along the axis of Vzz. These counts move charge from anions to cations, so they compare only between sites with like neighbours, and to about 0.03 electron. A positive imbalance makes Vzz more positive, but uneven p orbitals, which aren't counted, often outweigh it.", "Where the asymmetry is near 1, Vzz's sign and axis say little.", "The remaining notes are on the crystal's structure and ground state.", "The crystal's relaxation moved far from the starting structure.", "The electrons with a U may settle in several states, and this is the lowest that a search found in this cell."]}, "run_times": {"this_property": ["r²SCAN+U single point with electric field gradients (74 atoms, 48 k-points, spin-polarised): 3.3 min on 16 vCPUs (AMD EPYC).", "r²SCAN+U single point (74 atoms, 48 k-points, spin-polarised): 5.9 min on 16 vCPUs (AMD EPYC).", "Together these used 2.5 vCPU-hours."]}}